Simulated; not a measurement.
{"formula": "Tl2U3OsO12", "space_group": "Cm", "property": "magnetic ground state among collinear orders", "method": {"name": "r²SCAN", "program": "dft", "known_error": "On compounds of Ce, Yb and the actinides in our tests, it told rightly whether a magnet has a net moment or is an antiferromagnet in 29 of 41, and gave moments to 30 of 43 that have no magnetic order. Its competing phases and elements may have used any of our builds. Put on one zero, their energies agreed within 0.13 meV per atom in nine of ten, but about one magnetic run in fifty ended in another state."}, "notes": ["The moments are spins alone, and a site's is that within a sphere whose radius is about 0.4 of its atom's shortest bond. That holds only a third to three quarters of a 4d or 5d ion's spin.", "A label such as U2 counts that element's sites, in the structure's order.", "The values with spin–orbit coupling rest on a further run, with no atom moved and the spins started along c. All the others leave it out.", "A partly filled 5f shell has several states in r²SCAN, and a calculation can end in one that is up to 0.1 eV per atom above the lowest, with another gap and another ranking of the magnetic orders. An order of the 5f electrons can distort a crystal far more here than it really does: in our tests it strained a cubic one by 3.5%.", "The moments on uranium are the spins alone, without the orbital moment, which opposes the spin and is usually as large or larger. The real moments on uranium, and their order, may be quite different, or they may vanish.", "Without a U, r²SCAN can turn an insulating oxide or halide with moments into a metal.", "The magnetic orders were compared without spin–orbit coupling, which is strong on Os, and can change which is lowest.", "r²SCAN can give a metal moments that are too large, or that the real one lacks, and can choose the wrong order."], "caution": "Some of these results are doubtful; see the notes after them.", "structure": {"cell": {"a": 13.074, "b": 7.848, "c": 7.649, "beta": 122.92}, "sites": [["Tl", "2a", 0, 0, 0], ["Tl", "2a", 0.2603, 0, 0.7153], ["U", "2a", 0.5643, 0, 0.686], ["U", "4b", 0.3131, 0.2514, 0.1908], ["Os", "2a", 0.5617, 0, 0.1844], ["O", "2a", 0.2407, 0, 0.1194], ["O", "2a", 0.5041, 0, 0.8892], ["O", "2a", 0.6143, 0, 0.4719], ["O", "2a", 0.885, 0, 0.2422], ["O", "4b", 0.1758, 0.3212, 0.2366], ["O", "4b", 0.1919, 0.3121, 0.8683], ["O", "4b", 0.4353, 0.1845, 0.5071], ["O", "4b", 0.438, 0.1733, 0.1153]], "relaxed_in": "r²SCAN", "starting_structure": "a calculated one from the Alexandria database"}, "values": {"magnetic_order": "antiferromagnetic", "kind_of_order_is_decided_in_this_method": false, "net_moment_μB_per_formula_unit": 0.0, "site_moments_μB": {"U2": [0.52, -0.52], "Os": [1.23, -1.23], "O5": [0.08, -0.08], "O8": [0.05, -0.05], "O2": [0.06, -0.06], "O3": [0.09, -0.09]}, "with_spin_orbit": {"sizes_of_spin_moments_μB": {"U": {"from": 0.01, "to": 0.42}, "Os": 1.17}}, "without_it_on_the_same_k_points": {"sizes_of_spin_moments_μB": {"U": {"from": 0.01, "to": 0.52}, "Os": 1.23}}, "list_of_orders": [{"order": "the ground state's order (spins opposed in none of the Os–U2 pairs at 3.80 Å, none at 3.83 Å and 1/3 at 6.73 Å)", "energy_meV_per_magnetic_atom": -2.0}, {"order": "parallel spins", "energy_meV_per_magnetic_atom": 0}, {"order": "spins opposed in none of the Os–U2 pairs at 3.80 Å, all at 3.83 Å and 2/3 at 6.73 Å", "energy_meV_per_magnetic_atom": 4.4}, {"order": "spins opposed in none of the Os–U2 pairs at 3.80 Å, all at 3.83 Å and 1/3 at 6.73 Å", "energy_meV_per_magnetic_atom": 6.4}, {"order": "spins opposed in all of the Os–U2 pairs at 3.80 Å, all at 3.83 Å and 2/3 at 6.73 Å (0.4 μB on U)", "energy_meV_per_magnetic_atom": 10.1}]}, "ground_state": {"method": "r²SCAN", "program": "dft", "energy_above_hull_meV_per_atom": 52}, "notes_on_the_results": {"notes": ["By their coarse meshes of k-points, the list's energies can be several meV off.", "The crystal's relaxation began in space group R-3m with 18 atoms in the primitive cell, and didn't keep that symmetry.", "The magnetic order is undecided, since the lowest states are too close to rank with confidence. One of them has a net moment of 4.0 μB per formula unit, and the values are for another. Spins are parallel out to 6.54 Å, and opposed in 1/3 of the Os–U2 pairs at 6.73 Å and in all at 6.81 Å. The spins form alternating (001) layers, 6.4 Å apart. The pairs that O bridges at over 140° are Os–O–U at 3.80 Å (143°) and 3.83 Å (142°), all parallel.", "This is the lowest state found from 24 collinear starts. The list's distances and energies, per magnetic atom, are from rougher runs with fewer k-points, on one structure close to the final one. With the two compared states relaxed and with the full k-points, this state lies 2.0 meV per magnetic atom below parallel spins. The list leaves out further states, from +7.0 up. The atoms that count as magnetic here are 2/3 of the U and all of the Os.", "The states in the list of orders may have different fillings of the f orbitals, and much of their differences in energy may not be a coupling of the spins.", "Parallel spins gain 94 meV per magnetic atom on leaving the crystal's symmetry, under which the electrons share a degenerate level's orbitals equally. That comes from filling some of those orbitals rather than others, together with the distortion, and mostly from the filling if the atoms hardly move. The comparison of the orders allows for it.", "The ground state's Fermi level lies less than 0.1 eV above a gap of about 0.6 eV, with 2 electrons between them for every 36 atoms, and less than 0.1 eV below a gap of about 0.4 eV, with 2 holes between them for every 36 atoms. r²SCAN puts the filled 5f levels of uranium too high and the empty ones too low, which can close a gap."]}}